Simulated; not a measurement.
{"formula": "CsGaSb2", "space_group": "C2/c", "property": "Bader charges", "method": {"name": "r²SCAN+rVV10, with Bader's analysis of the density", "program": "our DFT code", "known_error": "In our tests on over 100 crystals, our DFT code's and VASP's mean charges of an element differed by 0.01 e in the median, and by about 0.3 e at most, in perchlorates, where our DFT code's match a calculation with all the electrons."}, "notes": ["A Bader charge is not an oxidation state: in a salt it's usually smaller, and in an alloy it also counts how the atoms share the space.", "Our own script averages the atoms' charges, and gives any maximum of the density on a bond between two like atoms of a non-metal or metalloid to those atoms.", "The values leave out spin–orbit coupling.", "The remaining notes are on the crystal's structure and ground state.", "With spin–orbit coupling a gap in r²SCAN+rVV10 is usually too narrow, so it needn't be nearer the real one than the gap without."], "caution": "The crystal's structure or ground state is in some doubt; see the notes after the results.", "structure": {"cell": {"a": 6.337, "b": 14.8, "c": 6.39, "beta": 110.94}, "sites": [["Cs", "4e", 0, 0.0965, 0.25], ["Ga", "4e", 0, 0.742, 0.25], ["Sb", "8f", 0.1494, 0.36, 0.1272]], "relaxed_in": "r²SCAN+rVV10", "starting_structure": "a calculated one from the Alexandria database"}, "values": {"mean_charges_e": {"Cs": 0.73, "Ga": 0.21, "Sb": -0.47}, "mean_basin_volumes_Å3": {"Cs": 37.0, "Ga": 20.8, "Sb": 41.0}}, "ground_state": {"method": "r²SCAN+rVV10", "program": "our DFT code", "energy_above_hull_meV_per_atom": 26, "magnetic_order": "none"}, "notes_on_the_results": {"notes": ["The remaining notes are on the crystal's structure and ground state.", "In r²SCAN+rVV10, a gap as narrow as this crystal's is often half the real one, or less."]}, "run_times": {"this_property": ["Our DFT code, r²SCAN+rVV10 single point with Bader charges (8 atoms, 135 k-points): 53 s on 4 vCPUs (Intel Xeon)."]}}